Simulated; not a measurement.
{"material": "amorphous SiO₂/largely crystalline HfO₂ with an oxide layer of 50% Dy and 50% Po", "family": "dipole layers between amorphous silica and largely crystalline hafnia", "design": {"dopant": "Dy", "codopant": "Po", "share": 50}, "added_cations_1e14_per_cm2": {"Dy": 3.63, "Po": 3.63}, "method": "Learned potentials made this structure. NEP89 quenched the two films, and PET-MAD relaxed them, and then, with every mass set to 25 u, melted the middle of the stack at 5000 K, held it at 3200 K for 4.5 ps, cooled it to 1400 K in 9 ps and then to 100 K, and relaxed it. r²SCAN in our DFT code at 500 eV (PAW, Γ point, dipole correction) then relaxed it for up to 12 steps, towards 0.12 eV/Å. Atoms tagged 0 stayed where the potentials put them, and those tagged 2 moved as one body. The undoped stacks' and crystalline oxides' values were calculated beforehand in our DFT code, with the same PAW files. A threshold shift is the vacuum step of a blank, which is the same stack with a layer of HfO₂, less this stack's. The learned potential is poor for open 4f shells, so it melted Y in place of Dy, and only the DFT relaxation tells the two apart. There Dy is trivalent, with its 4f electrons held in the core, so their levels are left out of the gap.", "check_against_measurements": "This method missed its check: for six elements, differences between mean shifts were 0.32 V off, where 0.25 was allowed and predicting no change gives 0.44. That supports a large change's direction, and not its size. The other quantities are unchecked. Measured with Dy alone, in other stacks: about −0.25 V from a 1 nm cap, of which an unknown share reached the interface (Van Elshocht et al., Journal of Vacuum Science and Technology B 27, 209, 2009). No measured shift was compared for Po.", "limits": "There is no silicon channel, gate metal or fixed charge, and the layer was put at the interface by hand. The potentials have no explicit long-range electrostatics. PET-MAD's energies favour large dipoles more than r²SCAN's do, so it probably exaggerates differences between layers. The slab's free faces can set its gap. The melt's height is fixed by an assumed volume for each oxide, which the added thickness mostly repeats.", "note": "This is one small glass. Its step scatters from glass to glass by 0.6 to 1.2 V, depending on the layer, so only the mean of many is a prediction. A state's shares are as our DFT code divides it among the atoms, and another division would give other shares.", "caution": "Some of these results are doubtful; see the notes after them.", "zero_of_the_shifts": "The blank only adds HfO₂ to HfO₂, which should shift nothing, yet its vacuum step lies 0.26 ± 0.05 V from that of the stack with no layer, for an unknown cause. So the zero of these shifts is unsure by about that much, and those from the blank were mostly more negative than the measured ones.", "threshold_shift_of_all_cells_V": {"mean": -0.681, "standard_error": 0.073, "cells": 126, "mean_from_the_stack_with_no_layer": -0.402}, "r2SCAN": {"vacuum_step_hafnia_less_silica_eV": -0.92, "slab_gap_eV": 1.857, "highest_filled_state_shares": {"O": 0.95, "Si": 0.0, "Hf": 0.05, "Po": 0.0, "Dy": 0.0}, "lowest_empty_state_shares": {"O": 0.45, "Si": 0.02, "Hf": 0.0, "Po": 0.53, "Dy": 0.0}, "threshold_shift_V": -0.418, "largest_force_left_eV_per_angstrom": 0.588, "dopants": {"Dy": {"effective_coordination_number": 5.16, "oxygen_bond_angstrom": 2.258, "share_of_its_oxygens_on_Si": 0.42, "share_of_its_oxygens_on_Hf": 0.58}, "Po": {"effective_coordination_number": 3.75, "oxygen_bond_angstrom": 2.118, "share_of_its_oxygens_on_Si": 0.44, "share_of_its_oxygens_on_Hf": 0.38}}, "Si_O_Si_bridges": 39, "oxygens_on_one_Si": 18, "O_O_bonds": 0}, "structure_from_the_learned_potentials": {"cell_angstrom": [10.5, 10.5, 30.0], "elements": "O Si O O O O Si O O O Si O O O Si O O Si O Si O Si O O O Si O Si Si O Si Si O O O O Si O O O O O Si O O O O O Si Si Si Si O O O O O O O O Si O O Si Si Si O O Si O Si O Hf O O O Hf Hf Hf O O O Hf Hf O O O Hf Hf O O Hf O O O O Hf O O Hf Hf Hf O O O O O O Hf O Hf O O O O O Hf O Hf Hf O Hf O Hf O O O O O O Hf O Hf O O O O O Hf Hf O O O O O Po O Dy Dy O O O O O O Po Po O Dy O O Po O O O Dy", "tags": "1010111101100101101110101000101111011100001000010010101001000001011011002222222111221221121211111221122211222111212121212121212122112212121112111111111111111111111111", "positions_angstrom": [[3.837, 2.625, 16.186], [9.276, 6.598, 9.097], [1.603, 10.227, 11.038], [2.996, 5.014, 5.38], [9.591, 1.576, 10.248], [7.119, 6.214, 14.486], [8.5, 3.825, 12.207], [9.895, 8.794, 11.749], [1.563, 6.036, 7.111], [8.988, 6.499, 10.653], [0.861, 9.378, 12.228], [9.256, 2.443, 7.664], [2.486, 1.594, 9.104], [4.946, 7.661, 14.82], [8.118, 1.306, 7.553], [7.188, 0.066, 11.14], [0.716, 10.436, 13.465], [5.619, 5.34, 8.651], [3.854, 1.197, 11.41], [2.391, 1.114, 10.65], [1.439, 1.8, 15.498], [3.418, 9.474, 7.634], [9.364, 7.466, 16.08], [8.483, 7.932, 8.578], [6.682, 6.757, 19.429], [4.455, 5.193, 6.083], [5.246, 6.572, 5.72], [1.819, 4.564, 6.447], [4.462, 2.198, 12.6], [4.248, 5.209, 7.74], [4.475, 5.088, 11.546], [0.153, 2.843, 10.393], [1.929, 9.278, 19.892], [9.935, 3.983, 11.367], [0.328, 7.123, 9.043], [7.453, 5.046, 12.111], [9.013, 7.45, 11.985], [1.764, 8.111, 12.751], [0.644, 3.569, 8.951], [4.739, 2.2, 7.797], [10.146, 8.079, 6.669], [4.772, 8.794, 7.058], [5.902, 6.665, 15.57], [6.522, 4.073, 8.132], [7.016, 1.912, 6.519], [3.622, 9.763, 9.237], [6.17, 6.789, 8.179], [7.683, 2.614, 11.483], [5.922, 2.996, 7.041], [5.887, 7.631, 6.805], [7.955, 1.349, 10.492], [8.675, 8.676, 7.153], [9.678, 6.531, 13.14], [8.685, 10.321, 7.202], [8.44, 1.016, 14.914], [0.257, 4.085, 6.344], [2.465, 3.141, 6.968], [8.842, 3.698, 13.783], [2.119, 8.528, 7.487], [7.323, 1.287, 8.968], [10.026, 3.853, 7.798], [3.101, 0.407, 6.901], [5.366, 3.873, 5.781], [6.752, 6.273, 12.885], [0.922, 7.451, 7.55], [3.034, 1.817, 15.046], [4.869, 3.561, 11.862], [9.201, 5.213, 8.198], [9.356, 8.008, 17.564], [5.174, 6.1, 12.634], [3.167, 1.871, 7.649], [7.318, 8.254, 6.315], [9.624, 2.274, 23.091], [8.269, 9.278, 24.551], [3.018, 5.774, 24.561], [8.268, 5.773, 24.552], [9.636, 5.773, 23.084], [6.967, 4.021, 24.19], [9.636, 9.275, 23.082], [9.876, 3.666, 19.125], [4.196, 9.414, 21.047], [4.518, 2.122, 20.998], [1.722, 7.523, 24.191], [6.974, 7.524, 24.182], [6.886, 3.791, 19.202], [8.21, 0.538, 22.601], [5.819, 2.276, 24.619], [0.322, 5.477, 19.478], [8.24, 2.769, 18.251], [2.96, 4.016, 22.61], [1.176, 1.319, 20.06], [1.714, 0.526, 24.198], [8.103, 1.247, 19.757], [1.762, 4.123, 20.046], [4.336, 4.811, 18.503], [9.43, 6.776, 18.641], [6.221, 5.273, 18.071], [0.566, 2.274, 24.62], [5.489, 4.021, 22.806], [4.698, 0.945, 17.208], [6.065, 8.696, 18.409], [4.384, 5.774, 23.088], [0.24, 4.021, 22.808], [5.828, 5.779, 24.611], [2.919, 5.341, 11.522], [6.842, 9.179, 20.465], [2.973, 7.526, 22.606], [5.488, 0.528, 22.806], [4.372, 2.275, 23.097], [5.556, 9.73, 16.831], [2.216, 8.599, 17.797], [4.087, 5.826, 20.976], [5.83, 9.272, 24.612], [0.165, 8.981, 17.827], [5.499, 7.526, 22.794], [5.315, 0.381, 19.141], [6.967, 0.527, 24.189], [8.227, 8.924, 18.324], [4.384, 9.276, 23.09], [1.15, 2.664, 18.538], [3.01, 2.277, 24.579], [3.226, 7.643, 20.478], [8.211, 4.015, 22.602], [6.513, 0.564, 20.724], [0.577, 5.777, 24.615], [9.516, 9.058, 20.971], [3.018, 9.277, 24.562], [2.992, 10.482, 17.966], [0.24, 0.528, 22.807], [2.959, 0.538, 22.611], [3.724, 3.92, 20.196], [1.77, 6.874, 19.245], [1.716, 4.021, 24.197], [8.261, 2.276, 24.57], [1.434, 2.325, 11.214], [0.251, 7.525, 22.798], [8.093, 4.281, 16.781], [8.224, 7.526, 22.597], [8.296, 7.537, 20.429], [3.102, 0.488, 20.05], [4.151, 8.033, 18.709], [0.576, 9.271, 24.613], [1.743, 9.334, 15.799], [9.589, 5.975, 20.986], [1.106, 4.583, 17.476], [2.747, 5.102, 16.288], [3.793, 0.393, 15.154], [3.422, 8.93, 14.237], [1.266, 5.91, 12.683], [3.204, 2.328, 18.813], [3.183, 2.5, 13.583], [7.411, 7.665, 12.299], [6.613, 1.886, 17.004], [2.632, 7.091, 16.479], [1.227, 5.295, 14.736], [0.182, 0.161, 15.48], [5.422, 9.428, 10.526], [5.289, 5.444, 10.184], [9.372, 5.476, 15.265], [4.532, 9.134, 12.206], [5.296, 5.254, 16.094], [7.111, 2.437, 14.952], [6.567, 7.17, 16.969], [5.702, 1.607, 13.439], [10.153, 1.498, 17.704], [10.073, 10.435, 19.462]]}, "structure_after_r2SCAN": {"cell_angstrom": [10.5, 10.5, 30.0], "elements": "O Si O O O O Si O O O Si O O O Si O O Si O Si O Si O O O Si O Si Si O Si Si O O O O Si O O O O O Si O O O O O Si Si Si Si O O O O O O O O Si O O Si Si Si O O Si O Si O Hf O O O Hf Hf Hf O O O Hf Hf O O O Hf Hf O O Hf O O O O Hf O O Hf Hf Hf O O O O O O Hf O Hf O O O O O Hf O Hf Hf O Hf O Hf O O O O O O Hf O Hf O O O O O Hf Hf O O O O O Po O Dy Dy O O O O O O Po Po O Dy O O Po O O O Dy", "tags": "1010111101100101101110101000101111011100001000010010101001000001011011002222222111221221121211111221122211222111212121212121212122112212121112111111111111111111111111", "positions_angstrom": [[3.236, 2.726, 16.19], [9.276, 6.598, 9.097], [1.634, 10.286, 11.12], [2.996, 5.014, 5.38], [9.562, 1.582, 10.285], [6.748, 6.152, 14.407], [8.38, 3.871, 12.098], [10.039, 8.682, 11.769], [1.563, 6.036, 7.111], [8.942, 6.513, 10.64], [0.851, 9.49, 12.325], [9.256, 2.443, 7.664], [2.486, 1.594, 9.104], [4.129, 6.742, 14.812], [8.118, 1.306, 7.553], [7.194, 0.132, 11.232], [0.41, 10.58, 13.41], [5.619, 5.34, 8.651], [3.838, 1.327, 11.37], [2.32, 1.176, 10.637], [0.932, 1.841, 15.468], [3.418, 9.474, 7.634], [8.992, 7.044, 16.003], [8.483, 7.932, 8.578], [6.098, 6.719, 19.367], [4.455, 5.193, 6.083], [5.246, 6.572, 5.72], [1.819, 4.564, 6.447], [4.233, 2.34, 12.711], [4.248, 5.209, 7.74], [4.376, 5.243, 11.493], [0.088, 2.885, 10.385], [1.37, 9.156, 19.788], [9.792, 4.005, 11.258], [0.328, 7.123, 9.043], [7.363, 5.121, 12.063], [9.106, 7.376, 12.015], [1.831, 8.368, 12.999], [0.644, 3.569, 8.951], [4.739, 2.2, 7.797], [10.146, 8.079, 6.669], [4.772, 8.794, 7.058], [5.491, 6.206, 15.472], [6.522, 4.073, 8.132], [7.016, 1.912, 6.519], [3.622, 9.763, 9.237], [6.17, 6.789, 8.179], [7.523, 2.705, 11.347], [5.922, 2.996, 7.041], [5.887, 7.631, 6.805], [7.924, 1.381, 10.494], [8.675, 8.676, 7.153], [9.816, 6.396, 13.1], [8.685, 10.321, 7.202], [8.252, 0.958, 14.815], [0.257, 4.085, 6.344], [2.465, 3.141, 6.968], [8.704, 3.633, 13.657], [2.119, 8.528, 7.487], [7.323, 1.287, 8.968], [10.026, 3.853, 7.798], [3.101, 0.407, 6.901], [5.366, 3.873, 5.781], [6.681, 6.374, 12.803], [0.922, 7.451, 7.55], [2.514, 1.921, 14.993], [4.616, 3.806, 12.191], [9.201, 5.213, 8.198], [8.826, 7.786, 17.403], [5.153, 6.418, 12.319], [3.167, 1.871, 7.649], [7.318, 8.254, 6.315], [9.102, 2.071, 22.946], [7.747, 9.075, 24.407], [2.496, 5.57, 24.416], [7.747, 5.57, 24.408], [9.115, 5.57, 22.939], [6.445, 3.818, 24.045], [9.115, 9.072, 22.938], [9.455, 3.458, 18.889], [3.688, 9.232, 20.877], [4.005, 1.917, 20.861], [1.2, 7.32, 24.046], [6.452, 7.321, 24.038], [6.602, 3.731, 18.879], [7.688, 0.335, 22.456], [5.297, 2.073, 24.474], [-0.23, 5.302, 19.33], [7.871, 2.471, 18.077], [2.439, 3.813, 22.465], [0.717, 1.227, 19.909], [1.192, 0.323, 24.053], [7.701, 1.048, 19.63], [1.239, 3.95, 19.852], [3.79, 4.674, 18.46], [8.848, 6.609, 18.558], [5.637, 5.196, 18.118], [0.044, 2.071, 24.476], [4.968, 3.818, 22.661], [4.206, 0.92, 17.079], [5.508, 8.593, 18.251], [3.862, 5.571, 22.944], [-0.281, 3.818, 22.663], [5.307, 5.576, 24.466], [2.835, 5.564, 11.334], [6.375, 9.032, 20.322], [2.451, 7.323, 22.462], [4.966, 0.325, 22.662], [3.85, 2.072, 22.953], [4.762, 9.492, 16.572], [1.678, 8.535, 17.705], [3.565, 5.645, 20.847], [5.308, 9.069, 24.468], [-0.386, 8.782, 17.69], [4.977, 7.322, 22.65], [4.997, 0.205, 18.9], [6.445, 0.324, 24.045], [7.625, 8.728, 17.994], [3.862, 9.072, 22.946], [0.735, 2.496, 18.307], [2.488, 2.074, 24.434], [2.684, 7.464, 20.348], [7.689, 3.812, 22.457], [6.081, 0.387, 20.593], [0.055, 5.574, 24.47], [8.99, 8.855, 20.818], [2.496, 9.074, 24.418], [2.549, 10.394, 17.931], [-0.282, 0.325, 22.662], [2.437, 0.334, 22.467], [3.148, 3.741, 20.16], [1.212, 6.702, 19.174], [1.194, 3.818, 24.052], [7.739, 2.073, 24.425], [1.385, 2.383, 11.197], [-0.271, 7.322, 22.653], [8.268, 3.58, 16.354], [7.702, 7.323, 22.452], [7.78, 7.359, 20.333], [2.594, 0.348, 19.973], [3.608, 7.846, 18.582], [0.054, 9.068, 24.469], [1.409, 9.401, 15.798], [9.066, 5.75, 20.848], [0.674, 4.471, 17.233], [2.457, 5.111, 16.324], [3.342, 0.548, 15.134], [3.385, 8.893, 14.692], [1.51, 6.226, 12.865], [2.786, 2.187, 18.701], [2.813, 2.497, 13.51], [7.556, 7.709, 12.438], [6.196, 1.728, 16.79], [1.954, 7.054, 16.391], [1.251, 5.033, 14.637], [-0.246, 0.13, 15.398], [5.178, 9.853, 10.954], [5.262, 5.214, 10.158], [9.523, 5.094, 15.206], [4.531, 9.332, 12.692], [5.363, 4.715, 16.113], [6.992, 2.472, 14.892], [5.875, 6.997, 16.847], [5.417, 1.643, 13.484], [9.758, 1.22, 17.574], [9.7, 10.237, 19.376]]}, "notes_on_the_results": {"known_limit": "Where our DFT code holds a lanthanide's 4f shell in the core, it uses pslibrary's PAW files with an added f projector. That projector was set by agreement with VASP, so a repeat in VASP isn't wholly independent. "}, "run_times": ["melt and quench of 2 cells with the learned potential PET-MAD, 64 runs (166 atoms): 2,064 to 7,037 s each on 4 vCPUs (AMD EPYC, Intel Xeon).", "r²SCAN relaxation in our DFT code, 128 runs (166 atoms): 518 to 2,985 s each on 16 vCPUs (AMD EPYC, Intel Xeon).", "HSE06 single point in our DFT code, 4 runs (166 atoms): 875 to 1,582 s each on 16 vCPUs (AMD EPYC, Intel Xeon)."]}